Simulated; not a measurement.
{"formula": "La4GeAs2", "space_group": "I-42d", "property": "optical response and colour of a metal", "method": {"name": "r²SCAN+rVV10", "program": "dft", "known_error": "In our tests on 21 metals, its reflectance near 633 nm missed the measured one by 4 percentage points in the median, but by 19 to 28 in copper, TiN and AuAl₂, and in an earlier test by 38 in VN."}, "notes": ["The spectrum is that of independent particles, without local fields or spin–orbit coupling. The free electrons' damping isn't calculated, but taken as 0.1 eV. The transitions between bands are smeared by 0.1 eV, and their lifetimes, which would smooth peaks and dips, are left out.", "A reflectance is a flat surface's at normal incidence, and the colour is that of its mirror reflection in daylight. They and ε are means over polarisations. The film is free-standing and has that mean ε, and the sunlight is AM1.5G. The sphere is far smaller than the wavelength, and a value for a range is a mean over photon energy. The dip is the lowest clear local minimum from 390 to 750 nm, and its place is only rough.", "r²SCAN+rVV10 misplaces the f levels of La, so the transitions from or to them are unreliable.", "The lowest plasmon is taken as the first energy at which ε₁ rises through zero with an ε₂ under 2, or under 5 if that zero is sharp. The strongest peak of energy loss can lie far higher. Over 8 eV ε₁ often grazes zero, so the plasmon can be many eV wide, and another zero could have counted. Its energy hasn't been tested against measurement."], "structure": {"cell": {"a": 9.233, "c": 9.234}, "sites": [["La", "16e", 0.0659, 0.1813, 0.307], ["Ge", "4a", 0, 0, 0], ["As", "8d", 0.3742, 0.25, 0.125]], "relaxed_in": "r²SCAN+rVV10", "starting_structure": "a calculated one from the Alexandria database"}, "values": {"unscreened_plasma_energy_of_free_electrons_eV": 2.03, "least_unscreened_plasma_energy_over_polarisations_eV": 1.97, "polarisation_of_plasmon_and_onset": "none, as they are those of the mean ε", "lowest_plasmon_eV": 13.9, "interband_onset_eV": null, "reflectance_percent": {"450 nm": 39, "550 nm": 32, "633 nm": 34, "650 nm": 37}, "permittivity_at_633_nm": {"ε1": 2.7, "ε2": 8.1}, "dip_in_reflectance": {"wavelength_nm": 600, "reflectance_percent": 31}, "interband_ε2": {"0.5 eV": 30, "0.75 eV": 9.1, "1 eV": 11, "1.25 eV": 19, "1.5 eV": 18, "2 eV": 7.6, "3 eV": 13, "5 eV": 8.4}, "colour_CIELAB": {"L*": 64, "a*": 2, "b*": -8, "C*": 8}, "sunlight_absorbed_by_an_opaque_piece_percent": 57, "daylight_through_a_10_nm_film_percent": 45, "width_of_hyperbolic_range_eV": 0.0, "absorption_of_a_small_sphere_in_water_um2_per_um3": {"400 to 700 nm": 14, "700 to 1350 nm": 6.9}, "mean_interband_ε2_from_800_to_2500_nm": 15}, "ground_state": {"method": "r²SCAN+rVV10", "program": "dft", "energy_above_hull_meV_per_atom": 14, "magnetic_order": "none"}, "notes_on_the_results": {"notes": ["The free electrons' plasma energy is 2.03 eV (2.0 across c and 2.1 along c). The mean ε₁ first rises through zero at 0.82 eV, but with an ε₂ of 8.6 that is too damped to count as a plasmon. The lowest zero that is sharp, or has little loss, is the plasmon at 13.90 eV.", "Up to 8 eV, the mean ε₂ of the transitions between bands has local peaks of 20 at 1.4 eV and 13 at 3.0 eV. It is already over 1 at 0.3 eV, the lowest energy that is looked at, so no onset is given. A clear window, in which it stays under 1 just above the plasmon, is looked for only where the plasmon lies under 5 eV.", "At 633 nm, depending on the polarisation, it reflects 35% across c and 31% along c, a contrast of 4 points.", "Between 0.5 and 5 eV, a small sphere of it in water absorbs with its most prominent peak at 1.92 eV, where its cross-section for each volume is 17 μm² per μm³ and ε is 1.7 + 9.1i for the polarisation that absorbs most. By 5 eV that cross-section has risen further, to 52. The sphere's plasmon needs ε₁ near −3.5 and a small ε₂.", "From 4.80 eV to 5.39 eV, ε₁ is negative for one polarisation and positive for another, and that is the widest of several such stretches. But to count as hyperbolic it has to be larger in size than ε₂ in both, and no such range is 0.05 eV wide. Within that stretch it comes nearest at 4.96 eV, where ε is 0.92 + 7.9i across c and −0.78 + 9.3i along c."]}, "run_times": {"this_property": ["r²SCAN+rVV10 single point with independent-particle optics (14 atoms, 192 k-points, 48-point k-mesh for the optics, 294 bands, k·p interpolation between the k-points): 55 s on 16 vCPUs (AMD EPYC)."]}}